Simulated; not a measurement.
{"property": "capture of carriers at a defect's level", "host": "wurtzite GaN", "formula": "GaN", "space_group": "P6_3mc", "defect": "F on a site of N next to Sc on a site of Ga", "symbol": "F_N–Sc_Ga", "level": "(+1/0)", "series": ["Capture at the levels of F_N–Sc_Ga in wurtzite GaN", "Capture at the (+1/0) level of F_N in wurtzite GaN, alone and with a neighbouring defect", "Capture at the (+1/0) level of Sc_Ga in wurtzite GaN, alone and with a neighbouring defect"], "method": "Every value is calculated by DFT, and not measured, in our plane-wave PAW DFT code. Each is under its method's name: the screened hybrid HSE06; DD-r²SCAN, which is r²SCAN with a share of 1/ε∞ = 0.184 of unscreened exact exchange; the middle-range hybrid HISS; or plain r²SCAN, whose gap is too narrow. The cell has 156 sites, on r²SCAN's lattice, with one mean-value k-point and smooth cutoffs centred on 510 eV (HSE06 and HISS) and 570 eV (DD-r²SCAN and r²SCAN). Each charge's start came from a search of many sites, shapes and spins in r²SCAN and HSE06, on an earlier build. HSE06 relaxed those starts. To find two states that a downhill path joins, one charge's structure is then given the other charge and relaxed. Each method relaxed both states at those spins, and followed each along the line through the minima, with closed shells kept unpolarised. Lower electronic states were searched for at both minima's structures, and not at the other points. The points take a looser SCF tolerance than the default, which moved a test's energy by under 0.2 meV. Where the carrier leaves its orbital on the defect, the difference of the two curves is extended as a straight line. Levels have Kumagai and Oba's correction (Phys. Rev. B 89, 195205), and count from that method's own band edges. The ions beyond the cell are added, as a second vibration that a point charge displaces, to the relaxation energies, Huang–Rhys factors, light, barriers and cross-sections. Cross-sections follow Alkauskas, Yan and Van de Walle (Phys. Rev. B 90, 075202), on each method's anharmonic curves. All take HSE06's electron–phonon coupling with the bands within 26 meV of the edge, uncorrected for the cell's charge, and a point charge's Sommerfeld factor at HSE06's harmonic mean mass. That analysis is by our own code. There is no spin–orbit coupling, dispersion term, vibrational entropy or narrowing of the gap by vibrations.", "lab_check": {"result": "This kind missed most of the marks that were set before it was compared with measurements. Only its levels passed. The figures are HSE06's, mostly for Si, Ge and GaN, and no gate oxide or silicon nitride was checked.", "levels": "Passed in HSE06 and DD-r²SCAN, and missed in the other two. 55 of 57 were found, and missed by 0.13 eV on average (10% of the gap), and by up to 0.67. DD-r²SCAN's missed by 0.13, HISS's by 0.18 and r²SCAN's by 0.28. Differences within a host missed by 0.14 eV, which is 90% of their mean size, though those over 0.2 eV had the right sign in 93% of pairs. The only three in oxides (Ga₂O₃ and ZnO) were all about 0.4 eV too shallow (34 to 71% of their depth). HSE06's gaps of GaN and AlN are 8% too narrow, and the other hybrids' 5 to 16% too wide. Oxides' gaps may be further off.", "relaxation_energies": "Missed. 20 were too large by 0.17 eV on average (53% of the measured mean), as an offset and not a factor, and the other hybrids' were larger still. In GaN about 0.07 eV of that comes from how the measured ones are defined. Changes within a host were good to 28%, and those over 0.1 eV had the right sign in 96% of pairs. Ten phonon energies were 37% too low, largely as they leave out the ions beyond the cell.", "light": "Missed. All 16 energies were too low, by 0.45 eV on average (17%; DD-r²SCAN's missed by 12% and HISS's by 11%) and by up to 1.3 in ZnO, though changes over 0.2 eV within a host all had the right sign. Ten widths in GaN were within 11% on average, but their order was unreliable.", "cross_sections": "Missed badly. 30 of 44 got a value. The 16 that release under three times their relaxation energy were off by a median factor of 10, and by up to 10⁵. The other 14 were off by a median factor of about 6,000, and by up to 10¹⁰ or more, nearly all too low, as were all 7 at attractive centres.", "barriers": "Missed. The cross-sections' own had a value for only 11, which missed by 0.02 eV on average, or as much as their size. Of the 16 classical barriers on the curves, 8 were under 0.1 eV, and the rest were 0.12 to 2.3 eV. So a high barrier or a small cross-section here doesn't show that the real capture is slow."}, "known_error": "A random sample, of 69 levels of 25 defects, was repeated in HSE06 in a cell about twice as large, at one k-point. In gaps over 2 eV the levels moved by 0.3% of the gap on average, the relaxation energies by 1.5% of their mean and the barriers by 5% of theirs. In narrower gaps those were 1.3%, 7% and 27%, the last mostly in a few cases. Cross-sections typically moved under twofold, but at worst by over 10⁵ (in Ge). By the later, fuller set of those repeats, about one in nine distances between the minima, and one in seven Huang–Rhys factors, moved by 10% or more. Searching 26 crossings in all coordinates changed their barriers by about 20% of their mean, and lowered 5 by over 0.1 eV. In a small cell, VASP's HSE06 repeated 172 sums of the two relaxation energies to 0.3% of their mean in the wider gaps, and to 0.5% in the narrower. In one more it ended in another electronic state, and was 55% higher. A barrier that rests on an extended curve is rough. Searching 61 defects again, with three times the random moves, found a lower state at 7 of their 183 stable charges (4%).", "definitions": "Q is the mass-weighted distance along the straight line from the higher charge's minimum (x = 0) to the lower's (x = 1). A charge's relaxation energy is its energy at the other's structure above its own minimum. Its phonon energy is from the cell's curvature along Q about that minimum, and its Huang–Rhys factor counts the phonons in its relaxation. A barrier on the curves is the least classical energy at which the two states meet, with the carrier at its band's edge. Tunnelling or a crossing off the line can make a real activation energy far lower, and a repulsive centre's field adds to it. Marcus's is (released − λ)²/4λ, for the mean relaxation energy λ, where the two are within twofold. A capture is inverted if it releases more than the final charge's relaxation energy. Light's energies are vertical ones, between the level and that band's edge. They're given where they lie in the gap and both charges keep the carrier on the defect, and don't show that it glows. A width is at half height, for a Gaussian. It takes one vibration along the line for all those in the cell, and so is narrower than they would give wherever soft and stiff ones both take part. A cross-section is for direct capture by many phonons alone, into one final structure, and is the coefficient over √(3kT/m), with the density-of-states mass. It leaves out capture through excited or hydrogen-like states, other vibrations, Auger capture and light, so a real one can be far larger. The carrier is taken to be in its band, though many oxides trap holes by themselves. A host's atom between the sites, with an empty site beside it, has sometimes just swung aside by about 1 Å, with its bonds whole. A small v is a vacancy.", "notes_with_values_in_HSE06_unless_they_name_another_method": ["Some of these results are doubtful; see the notes after them."], "band_gap_eV": {"HSE06": 3.21, "DD-r²SCAN": 3.69, "HISS": 4.06, "r²SCAN": 2.36}, "level_above_valence_band_eV": {"HSE06": 2.43, "DD-r²SCAN": 2.71, "HISS": 2.92, "r²SCAN": 1.86}, "distance_between_the_minima_u½Å": {"HSE06": 4.53, "DD-r²SCAN": 4.13, "HISS": 3.25, "r²SCAN": 4.61}, "longest_move_of_an_atom_Å": {"HSE06": 0.57, "DD-r²SCAN": 0.53, "HISS": 0.46, "r²SCAN": 0.57}, "part_of_each_relaxation_energy_from_ions_beyond_the_cell_eV": 0.14, "states": [{"charge": 1, "net_spin_μB": 1, "structure_in_HSE06": "One F lies 0.70 Å from a 4-fold site of N, with 2 Ga at 2.01 to 2.04 Å and 1 Sc at 2.08 Å. One Sc lies on a 4-fold site of Ga, with 3 N at 2.03 to 2.07 Å and 1 F at 2.08 Å. Those two atoms are 2.08 Å apart.", "relaxation_energy_eV": {"HSE06": 1.29, "DD-r²SCAN": 1.25, "HISS": 1.15, "r²SCAN": 1.22}, "phonon_energy_meV": {"HSE06": 22, "DD-r²SCAN": 23, "HISS": 28, "r²SCAN": 21}, "Huang_Rhys_factor": {"HSE06": 54.0, "DD-r²SCAN": 49.0, "HISS": 38.0, "r²SCAN": 53.0}}, {"charge": 0, "net_spin_μB": 0, "structure_in_HSE06": "One F lies between the sites, with 2 Ga at 1.92 to 2.14 Å and 1 Sc at 2.04 Å. One Sc lies on a 4-fold site of Ga, with 1 F at 2.04 Å and 3 N at 2.04 to 2.08 Å. A 4-fold site of N is empty, 1.18 Å from the F and 1.87 Å from the Sc. Those two atoms are 2.04 Å apart.", "relaxation_energy_eV": {"HSE06": 0.95, "DD-r²SCAN": 0.97, "HISS": 1.06, "r²SCAN": 0.85}, "phonon_energy_meV": {"HSE06": 22, "DD-r²SCAN": 23, "HISS": 29, "r²SCAN": 21}, "Huang_Rhys_factor": {"HSE06": 39.0, "DD-r²SCAN": 38.0, "HISS": 33.0, "r²SCAN": 35.0}}], "electron_capture": {"reaction": "F_N–Sc_Ga(+1) + e⁻ → F_N–Sc_Ga(0)", "centre": "attractive", "energy_released_eV": {"HSE06": 0.78, "DD-r²SCAN": 0.98, "HISS": 1.13, "r²SCAN": 0.51}, "barrier_on_the_curves_eV": {"HSE06": 0.01, "DD-r²SCAN": 0.0, "HISS": 0.0, "r²SCAN": 0.06}, "Marcus's_barrier_eV": {"HSE06": 0.03, "DD-r²SCAN": 0.0, "HISS": 0.0, "r²SCAN": 0.07}, "emitted_light_eV": {"HISS": 0.08}, "absorbed_light_that_frees_the_carrier_eV": {"HSE06": 2.07, "DD-r²SCAN": 2.23, "HISS": 2.28, "r²SCAN": 1.73}, "doubts_on_the_cross_section": "A value over 2.1e-13 cm² passes what s-wave scattering allows at 300 K, so it only shows that the capture is very fast.", "direct_multiphonon_cross_section_at_300_K_cm²": {"HSE06": 1.4e-12, "DD-r²SCAN": 1.9e-12, "HISS": 1e-12, "r²SCAN": 2.3e-13}, "its_range_among_the_hybrids_in_decades": 0.3, "in_HSE06": {"coupling_eV_per_u½Å": 0.11, "coupling_taken_at": "F_N–Sc_Ga(0)", "Sommerfeld_factor_at_300_K": 7.4, "coefficient_at_300_K_cm³_per_s": 3.7e-05, "cross_section_cm²": {"150 K": 3.1e-12, "450 K": 8.7e-13}, "its_activation_energy_near_300_K_eV": -0.03}}, "hole_capture": {"reaction": "F_N–Sc_Ga(0) + h⁺ → F_N–Sc_Ga(+1)", "centre": "neutral", "energy_released_eV": {"HSE06": 2.43, "DD-r²SCAN": 2.71, "HISS": 2.92, "r²SCAN": 1.86}, "barrier_rests_on_an_extended_curve_in": "HSE06", "Marcus's_barrier_eV": {"HSE06": 0.38, "DD-r²SCAN": 0.58, "HISS": 0.75, "r²SCAN": 0.16}, "emitted_light_eV": {"HSE06": 1.14, "DD-r²SCAN": 1.46, "HISS": 1.78, "r²SCAN": 0.64}, "its_width_at_0_K_eV": {"HSE06": 0.46, "DD-r²SCAN": 0.46, "HISS": 0.48, "r²SCAN": 0.44}, "absorbed_light_that_frees_the_carrier_eV": {"DD-r²SCAN": 3.68, "HISS": 3.98}, "direct_multiphonon_cross_section_at_300_K_cm²": {"HSE06": 6.2e-19, "DD-r²SCAN": 7.8e-21, "HISS": 2.4e-23, "r²SCAN": 7.3e-17}, "its_range_among_the_hybrids_in_decades": 4.4, "in_HSE06": {"coupling_eV_per_u½Å": 0.024, "coupling_taken_at": "F_N–Sc_Ga(0)", "Sommerfeld_factor_at_300_K": 1.0, "coefficient_at_300_K_cm³_per_s": 6.2e-12, "cross_section_cm²": {"150 K": 5e-20, "450 K": 3.6e-18}, "its_activation_energy_near_300_K_eV": 0.11}}, "agreement_between_methods": {"the_level_lies": {"in the gap's upper half": "HSE06, DD-r²SCAN, HISS and r²SCAN"}, "the_lower_barrier_on_the_curves_is": {"the electron's": "HSE06, DD-r²SCAN and HISS", "neither, within 0.05 eV or both too high": "r²SCAN"}, "the_electron's_capture_is": {"not inverted": "HSE06 and r²SCAN", "inverted": "DD-r²SCAN and HISS"}, "the_hole's_capture_is": {"inverted": "HSE06, DD-r²SCAN, HISS and r²SCAN"}, "range_of_λ_among_the_hybrids_as_percent_of_its_mean": 1}, "atoms_in_HSE06": {"orbital_that_takes_the_carrier": "By Löwdin's projections at x = 0.4 and one k-point, which can make like atoms differ, it has 37% on Ga3 (mostly p), 11% on Sc1 (mostly d), 7% on N7 (mostly p), 5% on N6 (mostly p) and 5% on Ga1 (mostly p), and 7% on the half of the atoms that is furthest from the defect.", "bonds_and_near_distances_that_change_most_Å_from_+1_to_0": ["Ga1–F1 2.011 → 2.138", "Ga2–F1 2.042 → 1.924", "Ga3–N6 1.940 → 2.049", "Ga1–N4 1.893 → 1.980", "Ga3–N7 1.944 → 1.998", "Ga3–N5 1.952 → 2.000"], "columns": "atom | place at x = 0, in Å from the defect's middle | move to x = 1, in Å | moments at x = 0 and 1, in μB | Bader charges likewise", "nearest_atoms": ["F1 | 0.32 0.86 -0.48 | 0.25 -0.39 -0.32 | 0.08 0.00 | -0.87 -0.87", "Sc1 | -0.32 -0.86 0.48 | 0.02 0.02 0.01 | 0.15 0.00 | 1.94 1.94", "Ga1 | 1.60 1.98 0.59 | -0.28 -0.07 0.00 | 0.02 0.00 | 1.71 1.54", "N1 | -1.95 -1.89 -0.16 | 0.02 0.01 -0.01 | 0.01 0.00 | -1.74 -1.74", "Ga2 | -0.23 0.93 -2.45 | 0.00 -0.03 -0.05 | 0.01 0.00 | 1.72 1.74", "N2 | -0.28 -0.92 2.52 | 0.01 0.00 0.03 | 0.01 0.00 | -1.73 -1.74", "N3 | 1.38 -1.87 -0.14 | 0.00 -0.04 0.01 | 0.01 0.00 | -1.73 -1.71", "N4 | 3.00 0.92 -0.12 | -0.07 0.03 0.04 | 0.00 0.00 | -1.68 -1.66", "Ga3 | -1.98 1.82 0.60 | 0.28 -0.02 -0.02 | 0.34 0.00 | 1.18 0.79", "N5 | -1.86 3.64 -0.11 | 0.00 0.03 0.00 | 0.04 0.00 | -1.67 -1.68", "N6 | -3.53 0.91 -0.13 | 0.11 0.02 0.02 | 0.08 0.00 | -1.68 -1.67", "N7 | -1.90 1.86 2.54 | 0.01 0.01 0.02 | 0.08 0.00 | -1.68 -1.69"]}, "curves_in_HSE06": {"columns": "x | Q in u½Å | the cell's energy in eV above its own minimum, of F_N–Sc_Ga(+1) | of F_N–Sc_Ga(0). Brackets mark a point that the curve leaves out, as one charge's electrons are changing their state there or before it, and a dash one that wasn't obtained.", "points": ["-1.49 | -6.74 | 2.575 | –", "-1.09 | -4.92 | 1.395 | (2.647)", "-0.71 | -3.23 | 0.602 | (1.878)", "-0.35 | -1.57 | 0.142 | (1.288)", "0.00 | 0.00 | 0.000 | 0.809", "0.20 | 0.91 | 0.046 | 0.560", "0.40 | 1.81 | 0.183 | 0.340", "0.60 | 2.72 | 0.412 | 0.162", "0.80 | 3.62 | 0.731 | 0.043", "1.00 | 4.53 | 1.142 | 0.000", "1.36 | 6.17 | 2.130 | 0.175", "1.66 | 7.52 | (3.146) | 0.632", "1.95 | 8.84 | (4.060) | 1.432", "2.24 | 10.13 | – | 2.643"]}, "host_crystal": {"primitive_cell_Å": ["3.1839 0.0000 0.0000", "-1.5920 2.7574 0.0000", "0.0000 0.0000 5.1846"], "supercell_matrix": [[3, -1, 1], [-2, -3, 2], [1, -2, -2]], "nearest_image_Å": 12.6, "means_over_directions_in_r²SCAN": {"optical_permittivity": 5.43, "static_permittivity": 9.95, "mean_longitudinal_optical_phonon_meV": 91}, "masses_of_one_band_and_valley_in_HSE06": {"electron": {"density_of_states": 0.2, "harmonic_mean": 0.2}, "hole": {"density_of_states": 1.4, "harmonic_mean": 0.51}}}, "notes_on_the_results": {"notes_with_values_in_HSE06_unless_they_name_another_method": ["F_N–Sc_Ga(+1) is never the lowest charge (a negative U), by at least 0.16 eV: +2 and 0 are equal at 2.59 eV from the valence band's edge.", "In F_N–Sc_Ga(0), F has left its site."]}, "run_times": ["HSE06 relaxation and search for lower electronic states in our DFT code, 3 runs (156 atoms): 22 to 37 s each on one H100.", "HSE06 in our DFT code: both charges' relaxations, the points of both curves, and the searches for lower electronic states (156 atoms): 242 s on one H100.", "HSE06 relaxation of the perfect supercell, and band edges in the primitive cell, in our DFT code (156 atoms): 16 s on one H200.", "HSE06 electron–phonon couplings with the band edges in our DFT code (156 atoms): 126 s on one H100.", "DD-r²SCAN in our DFT code: both charges' relaxations, the points of both curves, and the searches for lower electronic states (156 atoms): 294 s on one H100.", "DD-r²SCAN relaxation of the perfect supercell, and band edges in the primitive cell, in our DFT code (156 atoms): 23 s on one H200.", "HISS in our DFT code: both charges' relaxations, the points of both curves, and the searches for lower electronic states (156 atoms): 274 s on one H100.", "HISS relaxation of the perfect supercell, and band edges in the primitive cell, in our DFT code (156 atoms): 27 s on one H200.", "r²SCAN in our DFT code: both charges' relaxations, the points of both curves, and the searches for lower electronic states (156 atoms): 1,122 s on 32 vCPUs (AMD EPYC 9755).", "r²SCAN relaxation of the perfect supercell, and band edges in the primitive cell, in our DFT code (156 atoms): 24 s on 32 vCPUs (AMD EPYC)."]}